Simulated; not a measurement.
{"film": "amorphous In–Ga–Zn oxide (In:Ga:Zn = 10:1:1)", "defect": "an added water molecule", "series": "Water molecules in amorphous In–Ga–Zn oxide (In:Ga:Zn = 10:1:1), from site to site", "method": "Plane-wave PAW DFT in our DFT code, at the one k-point (¼, ¼, ¼) and at the film's own fixed lattice. r²SCAN found the structures, with the middle of a smooth cutoff at 330 eV in the searches and then at 540 eV. HSE06, DD-PBE0 and HISS are single points at those structures, at 510 eV. DD-PBE0 has 1/ε∞ = 0.25 of exact exchange, by the film's calculated ε∞, and HISS is a double range-separated hybrid. An even number of electrons was relaxed without spin, and then tested for a lower magnetic state in r²SCAN, but not in the hybrids. \"HSE06, relaxed\" is no single point, but has each structure converged again in HSE06. At each charge DFT relaxed starting structures about the site. Where a first round of those gave a form of the wanted sort, with an even number of electrons, a learned potential proposed more. The lowest form of that sort was taken, which needn't be the lowest in the cell. Where hops were searched, it then settled, step by step, into any lower minimum that it reaches with its charge kept, either over less than 0.2 eV or, if that minimum is no hop away, by a way no higher than its lowest hop. The film wasn't annealed about it. Only the neutral molecule was searched, whole or split into two hydroxyls. For those, each H in turn was also tried on every O within 6 Å of the chosen one, so they needn't be neighbours. The first starts lay within about 3.5 Å of the chosen O, and were followed wherever they relaxed to. No dispersion correction was added, which would lower a molecule's energy in the film. Its turning and rattling are treated as harmonic vibrations, which is crude in a wide void. A formation energy counts from the free molecule at rest. The edges are from a 2×2×2 mesh through Γ. Electrons that spread over more than a quarter of the atoms are the band's, and give no value. Atoms' charges and spins, lengths and harmonic wavenumbers are r²SCAN's, the last with all but the defect's own atoms held. A free energy adds the ideal gases, those atoms' modes and an O₂'s spin states, less the chosen O's three modes for each O of the film that those atoms include or replace, and no other change in the film's vibrations or edges. To see whether the glass itself had relaxed, each of r²SCAN's forms was undone and relaxed, which can miss a gain. A form one hop away wasn't, and may include one. It's the end of a hop that was recorded, and others may end lower. In, Ga and Zn count as bonded to O, F or N within 2.65, 2.35 and 2.5 Å, and to Cl within 0.35 more. Two anions are bonded within 2.1 Å, or 2.3 with Cl. A metal's count of O leaves out an added O₂. Its bond to O is broken or made if it passes that length by 0.15 Å on both sides. Coordinates are in Å from the middle of the defect's anions, or from the O that has most of a lone hole, as are a form's distances to the chosen site and to other forms. The film's change leaves out any atom that is added or taken out, with its bonds.", "film's_making": "The film is modelled by 7 cubic, periodic and stoichiometric cells of 177 atoms, with no surface and no hydrogen of their own. A learned potential cooled each from a melt, at 30 K/ps from 1,900 to 700 K, at no pressure. Most compositions were cooled more slowly, but those like this one then tend to crystallise. 1 more of this film's cells was dropped for beginning to crystallise. r²SCAN relaxed the cells to zero pressure, though a cube keeps a shear stress of about 1 GPa, and aged them: it put a vacancy (neutral, and +2) or a proton at each O, or a hydride beside each metal atom, relaxed, undid that and relaxed again, and kept any form that was over 0.04 eV lower with no O–O or metal–metal bond. A wider search can still find lower ones. A sputtered or ALD film isn't made so, and its structure may differ.", "known_errors": "At 30 sites of ten such defects in three compositions, r²SCAN's search was repeated with up to twice the starts and other random shakes. Of their 55 forms, 51 kept their energy within 0.05 eV. The other four differed by 0.3 to 0.5 eV (20 to 35% of r²SCAN's mean gap), two each way, so a search can miss a lower form. In cells four times as large, relaxed again in r²SCAN at the lower cutoff and with no new search, 55 formation energies moved by 0.13 eV, and 39 levels by 0.12 (root mean squares; both about 9% of that gap). Those of charged added O, of two holes and of two trapped electrons moved by up to 0.5. At the same structures, 16 r²SCAN levels differed in VASP by 0.04 eV, and 47 formation energies by 0.08 (root mean squares; 3 and 6% of that gap).", "lab_check": "No energy or level of this defect in an amorphous film was compared with a measurement, so those and their trends with composition are unchecked. In crystals, the enthalpies of making Zn(OH)₂, GaOOH and In(OH)₃ from their metals' oxides and water vapour were compared with measured ones, at 298 K and with r²SCAN's harmonic modes. HSE06's were 20% off (0.14 eV for each H₂O; a root mean square), within our bar of 0.2 eV, DD-PBE0's 19%, HISS's 18% and r²SCAN's 6%. HSE06's changes between metals were off by 97% of the measured changes (0.2 eV), which misses our bar of 50%, mostly as it binds GaOOH's water too weakly. The other hybrids' were about as far off, and r²SCAN's by 25%.", "cell": {"atoms": "In60 Ga6 Zn6 O105", "side_Å": 13.34, "film's_density_g/cm³": 6.57}, "site": "cell 1, site 138, an O that was chosen beside its cell's widest void", "cell's_gap_eV": {"r²SCAN": 1.03, "HSE06": 2.08, "DD-PBE0": 2.76, "HISS": 2.98, "HSE06, relaxed": 2.15}, "charges": [{"charge": "0", "starting_structures": "177", "it_is": "two hydroxyls", "its_anions": [{"atom": "O", "its_metals_(and_how_many_O_each_has)": "In at 2.24 Å (6 O), In at 2.24 Å (6 O), In at 2.25 Å (6 O)", "Bader_charge_e": -1.28}, {"atom": "O", "its_metals_(and_how_many_O_each_has)": "Zn at 1.95 Å (5 O), In at 2.15 Å (6 O)", "Bader_charge_e": -1.27}], "hydrogen": [{"nearest_O_Å": 0.983, "next_O_Å": 1.75, "between_those_O_Å": 2.73, "nearest_O's_metals": "Zn at 1.95 Å (5 O), In at 2.15 Å (6 O)", "other_H_Å": 5.482, "Bader_charge_e": 0.62}, {"nearest_O_Å": 0.978, "next_O_Å": 2.0, "between_those_O_Å": 2.97, "nearest_O's_metals": "In at 2.24 Å (6 O), In at 2.24 Å (6 O), In at 2.25 Å (6 O)", "other_H_Å": 5.482, "Bader_charge_e": 0.6}], "from_the_chosen_site_Å": 1.87, "film's_change": {"furthest_move": "O by 1.01 Å", "move_over_0.5_Å": "3 O", "bonds_broken": "1 In–O", "bonds_made": "3 In–O"}, "its_own_atoms'_wavenumbers_cm⁻¹": [3486, 3342, 1020, 981, 866, 794, 428, 402, 398, 364, 308, 223], "formation_energy_eV": {"r²SCAN": -1.81, "HSE06": -1.44, "DD-PBE0": -1.46, "HISS": -1.49, "HSE06, relaxed": -1.44}, "to_add_for_a_free_energy_eV": {"against": "0.01 bar of H₂O", "100 °C": 0.86}, "lowest_form_of_the_other_sort": {"it_is": "a whole molecule", "its_anions": [{"atom": "O", "its_metals_(and_how_many_O_each_has)": "Zn at 2.08 Å (5 O), In at 2.45 Å (6 O)", "Bader_charge_e": -1.3}], "hydrogen": [{"nearest_O_Å": 1.024, "next_O_Å": 1.54, "between_those_O_Å": 2.56, "nearest_O's_metals": "Zn at 2.08 Å (5 O), In at 2.45 Å (6 O)", "other_H_Å": 1.651, "Bader_charge_e": 0.65}, {"nearest_O_Å": 1.015, "next_O_Å": 1.68, "between_those_O_Å": 2.69, "nearest_O's_metals": "Zn at 2.08 Å (5 O), In at 2.45 Å (6 O)", "other_H_Å": 1.651, "Bader_charge_e": 0.65}], "from_the_chosen_site_Å": 2.77, "film's_change": {"furthest_move": "O by 1.44 Å", "move_over_0.5_Å": "5 O and 1 In", "bonds_broken": "4 In–O", "bonds_made": "4 In–O"}, "its_own_atoms'_wavenumbers_cm⁻¹": [2780, 2587, 1658, 1069, 1019, 945, 387, 263, 215], "formation_energy_eV": {"r²SCAN": -1.51, "HSE06": -1.12, "DD-PBE0": -1.13, "HISS": -1.04, "HSE06, relaxed": -1.13}, "to_add_for_a_free_energy_eV": {"against": "0.01 bar of H₂O"}}}], "two_hydroxyls_over_the_whole_molecule_eV": {"r²SCAN": -0.3, "HSE06": -0.32, "DD-PBE0": -0.33, "HISS": -0.46, "HSE06, relaxed": -0.31}, "note_on_the_runs": "A run of rough relaxations has up to four, with the time of all and the steps of the longest.", "run_times": ["rough r²SCAN relaxations of a search, in our DFT code, 50 runs (177 to 180 atoms): 104 to 1,923 s each on 4 vCPUs (AMD EPYC, Intel Xeon).", "relaxations with a learned potential, and not DFT (180 atoms): 8 s on one shared H100.", "r²SCAN relaxation and single point, in our DFT code, 3 runs (177 to 180 atoms): 339 to 373 s each on 8 vCPUs (AMD EPYC, Intel Xeon).", "single points in HSE06, DD-PBE0, HISS, with the search for lower states, in our DFT code, 2 runs (180 atoms): 42 to 53 s each on one H100.", "HSE06 relaxation and single point, in our DFT code, 2 runs (180 atoms): 27 to 30 s each on one H100.", "r²SCAN force constants by finite differences, in our DFT code, 3 runs (177 to 180 atoms): 467 to 2,352 s each on 8 vCPUs (AMD EPYC 9755, Intel Xeon).", "the molecule H₂O in each method, with its modes, in our DFT code (3 atoms): 188 s on 8 vCPUs (AMD EPYC).", "rough r²SCAN relaxations of a search, in our DFT code (177 atoms): 66 s on 8 vCPUs (AMD EPYC).", "r²SCAN relaxation and single point, in our DFT code (177 atoms): 14 s on one H200.", "single points in HSE06, DD-PBE0, HISS, with the search for lower states, in our DFT code (177 atoms): 46 s on one H200.", "HSE06 relaxation and single point, in our DFT code (177 atoms): 21 s on one H200.", "single points in r²SCAN, HSE06, DD-PBE0, HISS, with the search for lower states, in our DFT code (177 atoms): 138 s on one H200.", "single points in HSE06, with the search for lower states, in our DFT code (177 atoms): 45 s on one H200."]}